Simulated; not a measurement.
{"material": "Al₀.₆₂₅Ga₀.₃₇₅N/Al₀.₂₅Ga₀.₇₅N on In₀.₁₂₅Al₀.₈₇₅N(0001)", "family": "junctions of wurtzite nitrides and oxides", "design": {"substrate": "In0.125Al0.875N", "face": "0001", "first": "Al0.625Ga0.375N", "second": "Al0.25Ga0.75N"}, "junction": "Al₀.₆₂₅Ga₀.₃₇₅N/Al₀.₂₅Ga₀.₇₅N on In₀.₁₂₅Al₀.₈₇₅N(0001)", "substrate": "In0.125Al0.875N", "face": "0001", "method": "VASP. Each layer is strained to the substrate's lattice and relaxed in r²SCAN+rVV10. Its band edges are HSE06's, plus the shift that spin–orbit coupling gives the valence edge in r²SCAN. A superlattice of the two, relaxed in r²SCAN, lines them up. An alloy's conduction edge is the centre of its lowest unfolded valley.", "check_against_measurements": {"summary": "Against ten measured wurtzite junctions, all with GaN or ZnO as one side, changes in the barrier for holes were worse than predicting none. That comes from ScAlN on GaN, which missed a second-hand value (Jin et al., 2020, as quoted by Lonergan et al., 2026) by 0.79 eV. Our DFT code gives the same barrier within 0.01, and the cause is unchecked. Scandium was left out of these rules after that was seen. The other nine missed by 0.07 on average, where their measured barriers average only 0.11 and none is over 0.25, so they miss the bar too. Of four barriers for electrons, two came out at about half the measured value, and one at over twice it. Larger barriers are unchecked, and the gaps weren't scored.", "properties": {"barrier for electrons": {"bar": "missed, with only four measured junctions against the six needed, which were 0.18 eV off on barriers that average 0.33", "least_change_taken_as_resolved": "0.35 eV"}, "barrier for holes": {"bar": "missed, with an error in a change of 0.25 eV, or 0.09 without one junction with scandium, where predicting no change has 0.17 and the bar is half of that", "least_change_taken_as_resolved": "0.35 eV"}}, "failed": {"barrier for holes, counting one junction with scandium, which was then left out of the family": "an error in a change of 0.25 eV, against a bar of 0.09 and 0.17 for predicting no change"}}, "limits": "The atoms are at rest and the interfaces abrupt. Each layer is taken as coherent and uniform, whether or not it could be grown so. This method's gaps are mostly too small, by up to about 0.3 eV in cubic III–V compounds, 0.5 in cubic II–VI ones and 0.9 in ZnO, so it can close a narrow gap that is really open. On this polar face the layers' polarisation gives them fields. The barriers are the steps at the interfaces, without those. An alloy's small cell can split its top valence bands without any strain, which lifts its valence edge. The small cell also mixes the valleys, so the conduction edge can lie 0.3 eV above the cell's lowest level, and is then uncertain by about 0.1. The line-up is the mean over two cuts of the alloy's cell, of which the first is shown.", "definition": "A barrier is the step in energy that a carrier meets in passing from the first layer into the second, as the mean of the superlattice's two interfaces. For electrons it is the second layer's conduction edge less the first's, and for holes the first layer's valence edge less the second's.", "barriers_eV": {"HSE06": {"electrons": -0.466, "holes": -0.218}, "HSE06 with spin–orbit coupling": {"electrons": -0.466, "holes": -0.217}}, "alignment_as_calculated": "of type I, with both carriers in the second layer, though its smaller barrier is near enough to zero for the method's error to change the type", "fields_along_0001_in_the_superlattices_layers_MV_per_cm": [1.9, -2.0], "first_layer": {"material": "Al0.625Ga0.375N", "cell": "one special quasirandom structure of 32 atoms", "unstrained_a_by_Vegards_law_A": 3.132, "mean_strain_in_plane_percent": 0.8, "strain_along_growth_axis_percent": -0.25, "mean_tensile_stress_in_plane_GPa": 4.0, "mean_bond_lengths_A": {"Al–N": 1.901, "Ga–N": 1.95}, "band_gap_eV": {"HSE06": 4.459, "HSE06 with spin–orbit coupling": 4.459}, "HSE06_valleys_above_conduction_edge_eV": {"Γ": [0.0], "U": [1.39, 1.41, 1.39], "K": [1.85], "M": [2.08, 2.19, 2.08]}, "r2SCAN_splitting_of_top_two_valence_bands_by_strain_and_the_cells_low_symmetry_eV": 0.114, "structure_before_relaxing": {"cell_A": [[6.314, 0.0, 0.0], [-3.157, 5.468, 0.0], [0.0, 0.0, 10.05]], "symbols": ["Al", "N", "Al", "N", "Al", "N", "Ga", "N", "Al", "N", "Ga", "N", "Ga", "N", "Al", "N", "Al", "N", "Al", "N", "Al", "N", "Ga", "N", "Al", "N", "Ga", "N", "Ga", "N", "Al", "N"], "positions_A": [[0.0, 1.823, 1.256], [0.0, 1.823, 3.141], [1.578, 0.911, 3.769], [1.578, 0.911, 0.628], [0.0, 1.823, 6.281], [0.0, 1.823, 8.166], [1.578, 0.911, 8.794], [1.578, 0.911, 5.653], [-1.578, 4.557, 1.256], [-1.578, 4.557, 3.141], [0.0, 3.645, 3.769], [0.0, 3.645, 0.628], [-1.578, 4.557, 6.281], [-1.578, 4.557, 8.166], [0.0, 3.645, 8.794], [0.0, 3.645, 5.653], [3.157, 1.823, 1.256], [3.157, 1.823, 3.141], [4.736, 0.911, 3.769], [4.736, 0.911, 0.628], [3.157, 1.823, 6.281], [3.157, 1.823, 8.166], [4.736, 0.911, 8.794], [4.736, 0.911, 5.653], [1.578, 4.557, 1.256], [1.578, 4.557, 3.141], [3.157, 3.645, 3.769], [3.157, 3.645, 0.628], [1.578, 4.557, 6.281], [1.578, 4.557, 8.166], [3.157, 3.645, 8.794], [3.157, 3.645, 5.653]]}, "structure_after_relaxing": {"cell_A": [[6.314, 0.0, 0.0], [-3.157, 5.468, 0.0], [0.0, 0.0, 10.073]], "symbols": ["Al", "N", "Al", "N", "Al", "N", "Ga", "N", "Al", "N", "Ga", "N", "Ga", "N", "Al", "N", "Al", "N", "Al", "N", "Al", "N", "Ga", "N", "Al", "N", "Ga", "N", "Ga", "N", "Al", "N"], "positions_A": [[-0.0, 1.823, 1.255], [0.0, 1.782, 3.149], [1.578, 0.914, 3.748], [1.578, 0.917, 0.695], [-0.0, 1.817, 6.266], [-0.0, 1.861, 8.164], [1.578, 0.921, 8.813], [1.578, 0.949, 5.658], [-1.578, 4.554, 1.228], [-1.578, 4.598, 3.121], [-0.0, 3.646, 3.743], [0.0, 3.637, 0.651], [-1.578, 4.561, 6.294], [-1.578, 4.519, 8.254], [0.0, 3.637, 8.819], [0.0, 3.61, 5.69], [3.157, 1.823, 1.255], [3.157, 1.782, 3.149], [4.736, 0.914, 3.748], [4.736, 0.917, 0.695], [3.157, 1.817, 6.266], [3.157, 1.861, 8.164], [4.735, 0.921, 8.813], [4.736, 0.949, 5.658], [1.578, 4.554, 1.228], [1.578, 4.598, 3.121], [3.157, 3.646, 3.743], [3.157, 3.637, 0.651], [1.579, 4.561, 6.294], [1.578, 4.519, 8.254], [3.157, 3.637, 8.819], [3.157, 3.61, 5.69]]}}, "second_layer": {"material": "Al0.25Ga0.75N", "cell": "one special quasirandom structure of 32 atoms", "unstrained_a_by_Vegards_law_A": 3.162, "mean_strain_in_plane_percent": -0.16, "strain_along_growth_axis_percent": 0.2, "mean_tensile_stress_in_plane_GPa": -0.5, "mean_bond_lengths_A": {"Al–N": 1.893, "Ga–N": 1.944}, "band_gap_eV": {"HSE06": 3.776, "HSE06 with spin–orbit coupling": 3.776}, "HSE06_valleys_above_conduction_edge_eV": {"Γ": [0.0], "U": [1.82, 1.81, 1.81], "K": [2.5], "M": [2.73, 2.7, 2.7]}, "r2SCAN_splitting_of_top_two_valence_bands_by_strain_and_the_cells_low_symmetry_eV": 0.015, "structure_before_relaxing": {"cell_A": [[6.314, 0.0, 0.0], [-3.157, 5.468, 0.0], [0.0, 0.0, 10.266]], "symbols": ["Al", "N", "Ga", "N", "Ga", "N", "Ga", "N", "Ga", "N", "Al", "N", "Ga", "N", "Ga", "N", "Ga", "N", "Ga", "N", "Al", "N", "Ga", "N", "Ga", "N", "Ga", "N", "Al", "N", "Ga", "N"], "positions_A": [[0.0, 1.823, 1.283], [0.0, 1.823, 3.208], [1.578, 0.911, 3.85], [1.578, 0.911, 0.642], [0.0, 1.823, 6.416], [0.0, 1.823, 8.341], [1.578, 0.911, 8.983], [1.578, 0.911, 5.774], [-1.578, 4.557, 1.283], [-1.578, 4.557, 3.208], [0.0, 3.645, 3.85], [0.0, 3.645, 0.642], [-1.578, 4.557, 6.416], [-1.578, 4.557, 8.341], [0.0, 3.645, 8.983], [0.0, 3.645, 5.774], [3.157, 1.823, 1.283], [3.157, 1.823, 3.208], [4.736, 0.911, 3.85], [4.736, 0.911, 0.642], [3.157, 1.823, 6.416], [3.157, 1.823, 8.341], [4.736, 0.911, 8.983], [4.736, 0.911, 5.774], [1.578, 4.557, 1.283], [1.578, 4.557, 3.208], [3.157, 3.645, 3.85], [3.157, 3.645, 0.642], [1.578, 4.557, 6.416], [1.578, 4.557, 8.341], [3.157, 3.645, 8.983], [3.157, 3.645, 5.774]]}, "structure_after_relaxing": {"cell_A": [[6.314, 0.0, 0.0], [-3.157, 5.468, 0.0], [0.0, 0.0, 10.277]], "symbols": ["Al", "N", "Ga", "N", "Ga", "N", "Ga", "N", "Ga", "N", "Al", "N", "Ga", "N", "Ga", "N", "Ga", "N", "Ga", "N", "Al", "N", "Ga", "N", "Ga", "N", "Ga", "N", "Al", "N", "Ga", "N"], "positions_A": [[-0.002, 1.825, 1.286], [-0.004, 1.862, 3.19], [1.573, 0.916, 3.849], [1.543, 0.931, 0.67], [0.0, 1.829, 6.409], [-0.0, 1.825, 8.35], [1.581, 0.916, 8.99], [1.612, 0.933, 5.798], [-1.577, 4.555, 1.289], [-1.548, 4.535, 3.246], [0.002, 3.64, 3.847], [0.002, 3.606, 0.664], [-1.57, 4.554, 6.408], [-1.573, 4.557, 8.356], [0.007, 3.646, 8.991], [0.036, 3.663, 5.741], [3.159, 1.822, 1.279], [3.159, 1.825, 3.219], [4.739, 0.913, 3.859], [4.771, 0.928, 0.661], [3.159, 1.822, 6.414], [3.157, 1.819, 8.308], [4.733, 0.907, 8.979], [4.703, 0.893, 5.818], [1.576, 4.557, 1.291], [1.546, 4.538, 3.241], [3.154, 3.645, 3.872], [3.154, 3.647, 0.638], [1.573, 4.555, 6.401], [1.573, 4.557, 8.297], [3.15, 3.644, 8.967], [3.124, 3.625, 5.828]]}}, "superlattice_before_relaxing": {"cell_A": [[6.314, 0.0, 0.0], [-3.157, 5.468, 0.0], [0.0, 0.0, 30.525]], "symbols": ["Al", "N", "Al", "N", "Al", "N", "Ga", "N", "Al", "N", "Ga", "N", "Ga", "N", "Al", "N", "Al", "N", "Al", "N", "Al", "N", "Ga", "N", "Al", "N", "Ga", "N", "Ga", "N", "Al", "N", "Al", "N", "Al", "N", "Al", "N", "Ga", "N", "Al", "N", "Al", "N", "Al", "N", "Ga", "N", "Al", "N", "Ga", "N", "Ga", "N", "Ga", "N", "Ga", "N", "Al", "N", "Ga", "N", "Ga", "N", "Ga", "N", "Ga", "N", "Al", "N", "Ga", "N", "Ga", "N", "Ga", "N", "Al", "N", "Ga", "N", "Al", "N", "Ga", "N", "Ga", "N", "Al", "N", "Ga", "N", "Ga", "N", "Ga", "N", "Ga", "N"], "positions_A": [[-0.0, 1.823, 1.255], [-0.0, 1.782, 3.149], [1.578, 0.914, 3.748], [1.578, 0.917, 0.695], [-0.0, 1.817, 6.266], [-0.0, 1.861, 8.164], [1.578, 0.921, 8.813], [1.578, 0.949, 5.658], [-1.578, 4.554, 1.228], [-1.578, 4.598, 3.121], [0.0, 3.646, 3.743], [0.0, 3.637, 0.651], [-1.578, 4.561, 6.294], [-1.578, 4.519, 8.254], [-0.0, 3.637, 8.819], [0.0, 3.61, 5.69], [3.157, 1.823, 1.255], [3.157, 1.782, 3.149], [4.736, 0.914, 3.748], [4.736, 0.917, 0.695], [3.157, 1.817, 6.266], [3.157, 1.861, 8.164], [4.735, 0.921, 8.813], [4.736, 0.949, 5.658], [1.578, 4.554, 1.228], [1.578, 4.598, 3.121], [3.157, 3.646, 3.743], [3.157, 3.637, 0.651], [1.579, 4.561, 6.294], [1.578, 4.519, 8.254], [3.157, 3.637, 8.819], [3.157, 3.61, 5.69], [-0.0, 1.823, 11.327], [-0.0, 1.782, 13.222], [1.578, 0.914, 13.821], [1.578, 0.917, 10.768], [-1.578, 4.554, 11.301], [-1.578, 4.598, 13.194], [0.0, 3.646, 13.816], [0.0, 3.637, 10.724], [3.157, 1.823, 11.327], [3.157, 1.782, 13.222], [4.736, 0.914, 13.821], [4.736, 0.917, 10.768], [1.578, 4.554, 11.301], [1.578, 4.598, 13.194], [3.157, 3.646, 13.816], [3.157, 3.637, 10.724], [-0.002, 1.825, 16.396], [-0.004, 1.862, 18.299], [1.573, 0.916, 18.959], [1.543, 0.931, 15.779], [0.0, 1.829, 21.519], [-0.0, 1.825, 23.459], [1.581, 0.916, 24.099], [1.612, 0.933, 20.907], [-1.577, 4.555, 16.398], [-1.548, 4.535, 18.356], [0.002, 3.64, 18.956], [0.002, 3.606, 15.774], [-1.57, 4.554, 21.517], [-1.573, 4.557, 23.465], [0.007, 3.646, 24.1], [0.036, 3.663, 20.851], [3.159, 1.822, 16.388], [3.159, 1.825, 18.328], [4.739, 0.913, 18.969], [4.771, 0.928, 15.77], [3.159, 1.822, 21.523], [3.157, 1.819, 23.417], [4.733, 0.907, 24.089], [4.703, 0.893, 20.927], [1.576, 4.557, 16.4], [1.546, 4.538, 18.35], [3.154, 3.645, 18.981], [3.154, 3.647, 15.748], [1.573, 4.555, 21.51], [1.573, 4.557, 23.406], [3.15, 3.644, 24.076], [3.124, 3.625, 20.938], [-0.002, 1.825, 26.673], [-0.004, 1.862, 28.576], [1.573, 0.916, 29.236], [1.543, 0.931, 26.056], [-1.577, 4.555, 26.675], [-1.548, 4.535, 28.633], [0.002, 3.64, 29.233], [0.002, 3.606, 26.051], [3.159, 1.822, 26.665], [3.159, 1.825, 28.605], [4.739, 0.913, 29.246], [4.771, 0.928, 26.047], [1.576, 4.557, 26.677], [1.546, 4.538, 28.627], [3.154, 3.645, 29.258], [3.154, 3.647, 26.025]]}, "superlattice_after_relaxing": {"cell_A": [[6.314, 0.0, 0.0], [-3.157, 5.468, 0.0], [0.0, 0.0, 30.525]], "symbols": ["Al", "N", "Al", "N", "Al", "N", "Ga", "N", "Al", "N", "Ga", "N", "Ga", "N", "Al", "N", "Al", "N", "Al", "N", "Al", "N", "Ga", "N", "Al", "N", "Ga", "N", "Ga", "N", "Al", "N", "Al", "N", "Al", "N", "Al", "N", "Ga", "N", "Al", "N", "Al", "N", "Al", "N", "Ga", "N", "Al", "N", "Ga", "N", "Ga", "N", "Ga", "N", "Ga", "N", "Al", "N", "Ga", "N", "Ga", "N", "Ga", "N", "Ga", "N", "Al", "N", "Ga", "N", "Ga", "N", "Ga", "N", "Al", "N", "Ga", "N", "Al", "N", "Ga", "N", "Ga", "N", "Al", "N", "Ga", "N", "Ga", "N", "Ga", "N", "Ga", "N"], "positions_A": [[-0.0, 1.823, 1.244], [-0.0, 1.782, 3.14], [1.578, 0.915, 3.751], [1.576, 0.915, 0.675], [-0.001, 1.818, 6.273], [-0.001, 1.861, 8.168], [1.578, 0.921, 8.822], [1.577, 0.95, 5.658], [-1.573, 4.559, 1.232], [-1.575, 4.6, 3.121], [-0.0, 3.645, 3.749], [-0.0, 3.639, 0.629], [-1.58, 4.562, 6.299], [-1.58, 4.519, 8.257], [-0.001, 3.637, 8.826], [-0.001, 3.609, 5.692], [3.157, 1.817, 1.25], [3.156, 1.779, 3.143], [4.735, 0.915, 3.75], [4.737, 0.916, 0.676], [3.156, 1.818, 6.27], [3.156, 1.862, 8.166], [4.734, 0.921, 8.822], [4.736, 0.95, 5.658], [1.572, 4.559, 1.232], [1.574, 4.6, 3.121], [3.157, 3.646, 3.74], [3.157, 3.643, 0.693], [1.579, 4.562, 6.299], [1.578, 4.519, 8.258], [3.156, 3.637, 8.829], [3.156, 3.61, 5.687], [-0.0, 1.824, 11.335], [-0.0, 1.783, 13.223], [1.573, 0.911, 13.829], [1.579, 0.916, 10.774], [-1.578, 4.553, 11.311], [-1.576, 4.596, 13.2], [-0.001, 3.642, 13.836], [-0.001, 3.637, 10.727], [3.156, 1.822, 11.341], [3.156, 1.781, 13.235], [4.739, 0.912, 13.827], [4.734, 0.916, 10.775], [1.576, 4.553, 11.312], [1.575, 4.595, 13.201], [3.157, 3.648, 13.827], [3.156, 3.636, 10.732], [-0.002, 1.818, 16.378], [-0.003, 1.858, 18.289], [1.573, 0.917, 18.953], [1.54, 0.929, 15.733], [0.0, 1.828, 21.511], [0.001, 1.825, 23.459], [1.582, 0.915, 24.094], [1.613, 0.933, 20.906], [-1.576, 4.563, 16.398], [-1.547, 4.538, 18.358], [0.003, 3.638, 18.945], [-0.001, 3.606, 15.786], [-1.57, 4.553, 21.506], [-1.572, 4.556, 23.462], [0.008, 3.646, 24.096], [0.037, 3.661, 20.845], [3.158, 1.814, 16.367], [3.159, 1.82, 18.317], [4.739, 0.913, 18.962], [4.773, 0.929, 15.729], [3.16, 1.822, 21.518], [3.158, 1.819, 23.417], [4.734, 0.906, 24.085], [4.703, 0.893, 20.926], [1.575, 4.565, 16.394], [1.545, 4.54, 18.348], [3.153, 3.642, 18.967], [3.157, 3.65, 15.769], [1.574, 4.554, 21.502], [1.574, 4.556, 23.404], [3.151, 3.644, 24.072], [3.123, 3.623, 20.932], [0.0, 1.826, 26.668], [-0.0, 1.866, 28.575], [1.571, 0.917, 29.24], [1.544, 0.93, 26.058], [-1.575, 4.555, 26.675], [-1.543, 4.537, 28.638], [-0.0, 3.637, 29.244], [0.003, 3.607, 26.052], [3.158, 1.822, 26.664], [3.158, 1.824, 28.612], [4.744, 0.917, 29.242], [4.772, 0.927, 26.052], [1.576, 4.556, 26.682], [1.544, 4.537, 28.642], [3.158, 3.646, 29.258], [3.155, 3.648, 26.029]]}, "run_times": ["r²SCAN+rVV10 relaxation of a strained layer in VASP, 2 runs (32 atoms): 1,046 to 1,375 s each on 16 vCPUs (AMD EPYC, Intel Xeon).", "r²SCAN and HSE06 levels of a strained layer in VASP, 2 runs (32 atoms): 1,467 to 2,085 s each on 16 vCPUs (Intel Xeon).", "r²SCAN levels of a strained layer, without and with spin–orbit coupling, in VASP, 2 runs (32 atoms): 527 to 751 s each on 16 vCPUs (AMD EPYC, Intel Xeon).", "r²SCAN relaxation of the superlattice in VASP, 2 runs (96 atoms): 751 to 4,670 s each on 60 vCPUs (AMD EPYC)."]}